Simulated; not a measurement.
{"formula": "WS2", "space_group": "R3m", "property": "infrared spectrum", "method": {"name": "r²SCAN+rVV10, from the harmonic vibrations at Γ and the Born charges, with the response to a field in r²SCAN", "program": "dft", "known_error": "In our tests of r²SCAN on 200 measured infrared and Raman lines of 41 crystals, half of the frequencies were within 1.6% and nine in ten within 7%, soft ones worst, but no intensity was compared with a measurement."}, "notes": ["By symmetry, the optical modes are 2A1 + 2E, seen in both Raman and infrared spectra.", "The lines are at their harmonic, transverse frequencies. Stability away from Γ wasn't calculated. Intensities are areas, averaged over directions and for a mole of the formula as it's written. A relative one has the largest as 100. Brackets give the direction of the field that is absorbed. Only the main shares of the kinetic energy are given. A line with no motion named may still stretch bonds.", "The values leave out spin–orbit coupling.", "The remaining notes are on the crystal's structure and ground state.", "The gap in r²SCAN+rVV10 is typically 20 to 30% too narrow, by our tests.", "With spin–orbit coupling a gap in r²SCAN+rVV10 is usually too narrow, so it needn't be nearer the real one than the gap without."], "structure": {"cell": {"a": 3.172, "c": 18.713}, "sites": [["W", "3a", 0, 0, 0], ["S", "3a", 0, 0, 0.2499], ["S", "3a", 0, 0, 0.4168]], "relaxed_in": "r²SCAN+rVV10", "starting_structure": "a measured one from the Crystallography Open Database"}, "values": {"infrared_active_lines": 4, "strongest_line_cm-1": 356, "its_intensity_km_per_mol": 6.39, "total_intensity_km_per_mol": 8.72, "highest_polar_longitudinal_frequency_cm-1": 438, "lines": [{"frequency_cm-1": 299, "symmetry": "E (⊥ c)", "relative_intensity": 0, "raman_active": true, "kinetic_energy": "S 100%"}, {"frequency_cm-1": 356, "symmetry": "E (⊥ c)", "relative_intensity": 100, "raman_active": true, "kinetic_energy": "S 74%, W 26%"}, {"frequency_cm-1": 427, "symmetry": "A1 (∥ c)", "relative_intensity": 0, "raman_active": true, "kinetic_energy": "S 100%"}, {"frequency_cm-1": 438, "symmetry": "A1 (∥ c)", "relative_intensity": 36, "raman_active": true, "kinetic_energy": "S 74%, W 26%", "motion": "stretches W–S"}]}, "ground_state": {"method": "r²SCAN+rVV10", "program": "dft", "energy_above_hull_meV_per_atom": 0, "magnetic_order": "none"}, "notes_on_the_results": {"notes": ["The Born charges, as means over directions and each element's atoms, are −0.37 for W and 0.19 for S."]}, "run_times": {"this_property": ["r²SCAN+rVV10 finite-difference Γ-point phonons with their ground state (3 atoms, 338 k-points): 88 s on 4 vCPUs (AMD EPYC).", "r²SCAN DFPT permittivity and Born charges with their ground state (3 atoms, 338 k-points, 2,704-point k-mesh for the field's response in a reduced basis): 98 s on 16 vCPUs (AMD EPYC).", "Together these used 32 vCPU-minutes."]}}